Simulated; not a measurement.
{"formula": "Ba2HgO3", "space_group": "R-3m", "property": "orbital make-up of the electronic states", "method": {"name": "r²SCAN, with Löwdin's projections of the states", "program": "our DFT code", "known_error": "In our tests on 61 crystals, our DFT code and VASP agreed within 0.05 eV on a centre and 1 point on a share nine times in ten, but another choice of orbitals often changes a share by 10 to 60% of itself, and typically moves a centre by 0.1 eV, or by 0.3 for an early metal's d and 0.7 for a metal's p."}, "notes": ["Our DFT code projects the states on free atoms' orbitals, made orthogonal by Löwdin's method, and our own script averages over energy, so counts and shares are approximate.", "A shell's centre is the mean energy of the middle 80% of its filled states, over all its element's atoms, and its marks are the means around their 10% and 90% points. Its count includes its share of the bonds, so a formally empty shell has one too.", "What a shell has below the lowest energy that is counted, as in the 2s bands of N, O and F, is left out, so its count can be short.", "Energies are from the valence-band top, and states are counted down to −12 eV, or −17 for Ba 5p and Hg 5d. A shell may have gaps between its marks, so its centre is a mean and needn't be a level. Weight in a distant band can pull a mark far out, and the centre too.", "The shares of the highest filled and the lowest empty state are means over any states that are degenerate with them. Those within 0.3 eV can differ, since a flatter band nearby can outweigh that state.", "The empty d shell of Ba is projected on for the shares, and not for the counts.", "The d shell of Ba is wide enough to take in part of the neighbours' states, so its weight in the filled states can be too high.", "These states are calculated without spin–orbit coupling, which would split Ba 5p and Hg 5d.", "The remaining notes are on the crystal's structure and ground state.", "The gap in r²SCAN is typically 20 to 30% too narrow, by our tests."], "caution": "Some of these results are doubtful; see the notes after them.", "structure": {"cell": {"a": 4.028, "c": 29.076}, "sites": [["Ba", "6c", 0, 0, 0.2208], ["Hg", "3a", 0, 0, 0], ["O", "3b", 0, 0, 0.5], ["O", "6c", 0, 0, 0.0675]], "relaxed_in": "r²SCAN", "starting_structure": "a calculated one, made by putting other elements into a structure from the Materials Project or the Crystallography Open Database and relaxing it with the learned potential PET-OMat"}, "values": {"filled_shells": {"Ba 5p": {"electrons_per_atom": 5.9, "centre_eV": -10.74, "lower_mark_eV": -11.2, "upper_mark_eV": -10.1}, "Hg 5d": {"electrons_per_atom": 9.6, "centre_eV": -6.58, "lower_mark_eV": -7.0, "upper_mark_eV": -5.4}, "O 2p": {"electrons_per_atom": 5.3, "centre_eV": -1.33, "lower_mark_eV": -4.3, "upper_mark_eV": -0.2}}, "shares_within_0.3_eV_of_the_valence_band_top_percent": {"O 2p": 85, "Ba 5d": 8, "Hg 5d": 1, "the rest": 6}, "shares_within_0.3_eV_of_the_conduction_band_bottom_percent": {"O 2p": 22, "Ba 5d": 15, "Hg 5d": 6, "the rest": 58}, "shares_of_the_highest_filled_state_percent": {"O 2p": 86, "Ba 5d": 4, "Hg 5d": 1, "the rest": 9}, "shares_of_the_lowest_empty_state_percent": {"Ba 5d": 28, "O 2p": 11, "the rest": 61}}, "ground_state": {"method": "r²SCAN", "program": "our DFT code", "energy_above_hull_meV_per_atom": 8, "magnetic_order": "none"}, "notes_on_the_results": {"notes": ["The highest energy at which Ba 5p holds most of the states is −10.38 eV, and the next band begins 3.15 eV above that.", "The rest of the states lies in shells that aren't named, such as most elements' outer s, or in no orbital, as between the atoms. At the conduction-band bottom it is so large that the named shells are a poor description. Most metals' empty p shells aren't projected on, so their neighbours' counts and shares take in part of that weight."]}, "run_times": {"this_property": ["Our DFT code, r²SCAN single point with density of states, 2 runs (6 atoms, 7×7×7 k-mesh, 16×16×16 k-mesh for the density of states): 15 to 22 s each on 16 vCPUs (Intel Xeon).", "Of these, the runs added for the analysis of the shells (methods run: r²SCAN) used 5.9 vCPU-minutes.", "Of these, the runs added for the analysis of the band edges (methods run: r²SCAN) used 4.0 vCPU-minutes.", "A calculation may also rest on runs that weren't added for it."]}}